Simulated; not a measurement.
{"formula": "CsCdAlF6", "space_group": "Imma", "property": "band gap", "method": {"name": "HSE06, without phonons or spin–orbit coupling, but for the values that name the coupling", "program": "dft"}, "values": {"band_gap_eV": 6.82, "gap_type": "direct", "valence_top_at": "Γ", "conduction_bottom_at": "Γ", "least_direct_gap_eV": 6.82, "band_gap_with_spin_orbit_eV": 6.82}, "structure": {"cell": {"a": 7.248, "b": 7.657, "c": 10.259}, "sites": [["Cs", "4e", 0, 0.25, 0.6048], ["Cd", "4a", 0, 0, 0], ["Al", "4c", 0.25, 0.25, 0.25], ["F", "4e", 0, 0.25, 0.261], ["F", "4e", 0, 0.25, 0.8987], ["F", "16j", 0.2402, 0.0841, 0.1261]], "relaxed_in": "r²SCAN", "starting_structure": "a calculated one from the Alexandria database"}, "ground_state": {"method": "r²SCAN", "program": "dft", "energy_above_hull_meV_per_atom": 0, "band_gap_eV": 5.45, "magnetic_order": "none"}, "notes_on_the_results": {"notes": ["Spin–orbit coupling doesn't change the gap in r²SCAN on this structure, and so is taken not to change HSE06's."], "on_the_method": {"known_error": "In our tests on 19 halides to which it gave over 6 eV, HSE06 was 2 eV narrower than the measured gap on average."}}, "run_times": {"this_property": ["HSE06 single point with band energies (18 atoms, 3×3×3 k-mesh, bands at 5 k-points): 27 s on 16 vCPUs (Intel Xeon).", "r²SCAN+SOC single point with band energies (18 atoms, 45 k-points, with a search for the band edges over many further k-points): 32 s on 16 vCPUs (Intel Xeon).", "Together these used 16 vCPU-minutes.", "Of these, the runs added for a study of the band edges with spin–orbit coupling (methods run: r²SCAN+SOC) used 8.5 vCPU-minutes.", "A calculation may also rest on runs that weren't added for it."]}}